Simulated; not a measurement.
{"formula": "LaAcSn6", "space_group": "P4/mmm", "property": "relaxed structure and formation energy", "method": {"name": "r²SCAN", "program": "dft", "known_error": "On alloys and other crystals with few anions or none in our tests, it missed measured formation enthalpies by 0.05 eV per atom and volumes by 1.5% on average."}, "notes": ["A learned potential took the relaxation's first steps, and DFT finished it. No distortion of lower symmetry was looked for, except any that an order of spins or orbitals brings, so the crystal may be unstable against one.", "The values with spin–orbit coupling rest on a further run, with no atom moved. All the others leave it out.", "The hull is built from a list of measured and predicted phases of these elements, in the same method. Most of those were relaxed by a learned potential and then loosely by DFT, which in a few left the potential's cell as it was.", "The states at the Fermi level are averaged over about 0.1 eV.", "A label such as Sn1 counts that element's sites, in the structure's order.", "The formation energy is relative to double hcp La, fcc Ac and grey Sn.", "Our list of phases has no other structure of this formula, so none was compared.", "r²SCAN puts grey tin, the reference for Sn, about 0.1 eV per atom too far below white tin, the metal (against the real difference in Mehl et al., arXiv:2010.07168). So a metal's formation energy can be about 0.1 eV too high for each Sn atom, as our fit to measured intermetallics also finds, with a wide scatter. That changes its energy above the hull only where elemental Sn is a competing phase.", "Actinium has no stable isotope, so this crystal is radioactive."], "values": {"formation_energy_eV_per_atom": -0.525, "energy_above_hull_meV_per_atom": 8, "cohesive_energy_eV_per_atom": 3.9, "band_gap_eV": 0.0, "states_at_fermi_level_per_eV_per_atom": 0.66, "unenhanced_sommerfeld_coefficient_mJ_per_K2_per_mol_of_atoms": 1.56, "density_g_per_cm3": 7.81, "volume_Å3_per_atom": 28.65, "magnetic_order": "none", "formation_energy_with_spin_orbit_eV_per_atom": -0.526, "band_gap_with_spin_orbit_eV": 0.0, "states_at_fermi_level_with_spin_orbit_per_eV_per_atom": 0.66, "dimensions_of_bonding": 3, "is_polar": false, "nearest_neighbours_Å": {"La–Sn": 3.39, "Sn–Sn": 3.39, "Ac–Sn": 3.44}, "neighbours": {"La": "12 Sn (8 at 3.39 and 4 at 3.44 Å) [cuboctahedron]", "Ac": "12 Sn (4 at 3.44 and 8 at 3.47 Å) [cuboctahedron]", "Sn1": "8 Sn at 3.39 Å and 4 La at 3.44 Å", "Sn2": "4 Ac at 3.44 Å and 8 Sn at 3.47 Å [cuboctahedron]", "Sn3": "2 La at 3.39 Å, 8 Sn (2 at 3.39, 4 at 3.44 and 2 at 3.47 Å) and 2 Ac at 3.47 Å [cuboctahedron]"}, "lowest_mixture_of_other_formulas": [{"formula": "LaAc2Sn7", "space_group": "Cmmm", "share_of_atoms": 0.625, "formation_energy_eV_per_atom": -0.629, "structure_is_by_analogy": true}, {"formula": "La2Sn5", "space_group": "Cmmm", "share_of_atoms": 0.219, "formation_energy_eV_per_atom": -0.641, "structure_is_from": "the Materials Project"}, {"formula": "Sn", "share_of_atoms": 0.156}], "energy_above_that_mixture_meV_per_atom": 8}, "structure": {"cell": {"a": 4.864, "c": 9.687}, "sites": [["La", "1a", 0, 0, 0], ["Ac", "1b", 0, 0, 0.5], ["Sn", "1c", 0.5, 0.5, 0], ["Sn", "1d", 0.5, 0.5, 0.5], ["Sn", "4i", 0, 0.5, 0.2443]], "relaxed_in": "r²SCAN", "before_relaxation": {"source": "a calculated one from the Alexandria database", "space_group": "P4/mmm", "cell": {"a": 4.864, "c": 9.72}, "sites": [["La", "1a", 0, 0, 0], ["Ac", "1b", 0, 0, 0.5], ["Sn", "1c", 0.5, 0.5, 0], ["Sn", "1d", 0.5, 0.5, 0.5], ["Sn", "4i", 0, 0.5, 0.2447]]}}, "notes_on_the_results": {"notes": ["The relaxed crystal is itself among the listed phases, one built by analogy with a form of LaCeSn₆.", "No moments survive from a start with parallel spins."]}, "run_times": {"relaxation_and_ground_state": ["The learned potential PET-MAD, first guess at the structure, which DFT may not use (8 atoms): 11 s on 4 vCPUs (AMD EPYC).", "r²SCAN single point, 4 runs (8 atoms): from 6 s (150 k-points, light settings) to 15 s (75 k-points, spin-polarised) on 4 vCPUs (AMD EPYC), summing to 46 s.", "r²SCAN relaxation (8 atoms, 192 k-points, 5 steps): 32 s on 4 vCPUs (AMD EPYC).", "r²SCAN relaxation (8 atoms, 384 k-points, 4 steps): 14 s on 16 vCPUs (AMD EPYC).", "r²SCAN single point with band energies (8 atoms, 192 k-points, bands at 121 k-points): 12 s on 16 vCPUs (Intel Xeon).", "r²SCAN single point with density of states (8 atoms, 72 k-points, 576-point k-mesh for the density of states): 12 s on 4 vCPUs (AMD EPYC).", "r²SCAN+SOC single point with density of states (8 atoms, 72 k-points, 576-point k-mesh for the density of states): 46 s on 16 vCPUs (Intel Xeon).", "Together these used 26 vCPU-minutes."]}}